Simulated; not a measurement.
{"title": "Selective deposition: HfCl₄ [hafnium tetrachloride] on a layer of the inhibitor BuCCH [1-hexyne] on bare W(110)", "layer": {"each_molecule_binds_by": "BuCCH → C₆H₉* + ½ H₂", "molecules_in_the_full_cell": 8, "molecules_per_nm2": 5.4, "note": "The layer is taken as given here, whether or not it would form and last at a process's temperature."}, "notation": "A star marks what is bound to the surface, and an inhibitor's group is written as its formula in square brackets.", "series": [{"series": "Selective deposition: HfCl₄ [hafnium tetrachloride] on a layer of BuCCH [1-hexyne] on each surface", "what_changes": "the surface"}, {"series": "Selective deposition: each precursor on a layer of BuCCH [1-hexyne] on bare W(110)", "what_changes": "the precursor"}, {"series": "Selective deposition: HfCl₄ [hafnium tetrachloride] on a layer of each inhibitor on bare W(110)", "what_changes": "the inhibitor"}], "method": {"slab": "The slab was cut from the bulk crystal, with 4 atomic layers. The lowest 2 are held at the bulk's places. Its pattern was then repeated in a wider cell. Learned potentials proposed the layer's packing. For this record DFT relaxed all but the 42 held atoms of the slab's 204 (W₈₄C₄₈H₇₂), in a periodic cell of 12.94 by 12.94 Å at 118° (1.48 nm²) that is 32.5 Å high. Those atoms and that height are the full layer's.", "dft": "Plane-wave PAW DFT, with a cutoff of 510 eV (around which the plane waves fade out), a 2×2 mesh of k-points shifted from Γ by 0.5 and 0.5 of a step, Gaussian smearing of 0.2 eV and a dipole correction. Each gas is one molecule in a box, at the same cutoff. Structures were converged on r²SCAN+rVV10's own forces, to 0.05 eV/Å, or at worst 0.1, unless a doubt says otherwise, by our optimiser, in which a learned potential only chooses the next point. Each energy is then a single point with a search for lower electronic states, magnetic ones included. The values in optB88-vdW and rev-vdW-DF2 are such single points on r²SCAN+rVV10's structures, and not those methods' own minima or saddles. The values on a finer k-mesh are single points on the same structures.", "search": "The structures were proposed by the potential PET-MAD (PET-MAD-S 1.6, learned from r²SCAN without spin), with D3(BJ) added. For binding, the whole precursor was dropped on the layer from up to 28 starts, and the lowest were briefly annealed with the layer. A reaction's own start counts as bound too, unless the potential's way in to it has a hump that would hinder it. A lower start behind such a hump is noted, or listed as a reaction if it binds by over 1.8 eV. Each search's energies count from the lowest, in DFT, of a few forms of the layer alone, among them any lower one that it had itself made. These reactions were searched, unless a note says otherwise: the sort that is fastest on the clean face and up to two others, at the roomiest places that the layer leaves, and the likeliest of a few sorts of attack on the inhibitor. For each, the precursor was lowered into the layer from up to 28 starts, held with its bonds half made, and annealed. The lowest structures were climbed to saddles, or scanned along those bonds. Where the top was low, the precursor was also drawn back out by stages, to look for a higher point on its way in. DFT then converged the best path's top and its products, but didn't follow the path between them. A saddle has a negative curvature in DFT along the reacting bonds, and may have soft unstable motions besides. Where none was reached, the top is a structure that springs held, without the springs' energy, which can lie above or below the true saddle. Where the way in has a top too, the values are for the one whose free energy at 500 K is estimated to be higher, and each rate takes whichever is higher by its own method and temperature. A second learned potential also annealed some of the best structures, and its structure is used where DFT found that clearly lower. A lower pose or path, or another reaction altogether, may exist.", "warnings": "The optimiser's points go through the program's interface for dynamics, which can warn of a trajectory's energy whenever the search jumps to an unrelated structure. A real change of electronic state at a given structure shows against its single point, and is then listed as a doubt.", "states": "All of these are r²SCAN+rVV10's, unless a key names another method. An atom's number is its place in the cell, and a bonded neighbour is any atom within about 1.3 times the sum of the covalent radii, which at a saddle can be a mere contact. Energies count from the surface before the step, with any arriving gas far away. The dipole is the whole cell's, and is positive where its positive end is on top. The room above a site is the mean distance to the inhibitors' nearest heavy atom from points 1.5, 3 and 4.5 Å above it, each counted up to 6 Å. Positions are those of the precursor and the atoms that hold it, with the vacuum along +z.", "rates": "Rates are by transition-state theory, from each named method's energies on r²SCAN+rVV10's structures, with a value for each temperature. The spread is the range of the methods' logarithms. rev-vdW-DF2 and optB88-vdW are close kin, so their agreement shows little. Gases are ideal, with their translation, rigid rotation, symmetry number and spin. Vibrations from the clean face are r²SCAN+rVV10's harmonic ones for the same sort of state without the inhibitor, so they leave out any entropy that crowding takes. Estimated vibrations come from a rule of ours, which turns a gas's rigid motions into soft vibrations and is fitted to calculated ones, so their prefactors are only typical ones. On 919 calculated states, most of them outside that fit, it misses the free energy's thermal part by 12% on average (about 13-fold in a rate at 280 °C), and by far more with bulky ligands, so it's shifted to match a like calculated state where there is one. Every site is taken to cover 0.2 nm², to match the calculated one, to ignore its neighbours and to trap each molecule that strikes it while it's empty. Desorption follows from that by detailed balance. “At once” marks a constant over kT/h, about 10¹³ s⁻¹, where this theory fails and no spread is given. A reaction's rate is how fast an unreacted site is converted for good, if that were its only reaction. A product can fall back until its by-product leaves, or until a further step uses it up, which is assumed to take a second. Only the time that a site spends unreacted is counted, so a rate can exceed that step's. The rate includes the wait for a molecule, so it can't exceed the collisions, and methods that all reach that limit may still differ on the barrier. Tunnelling, other conformers and a weakly bound molecule's free gliding are left out, so the spread isn't the whole error. These are single steps on an ideal face, and not rates of growth. An unbonded top on the way in has a loose molecule's estimate, plus 0.14 eV at 500 K, which is the mean excess of six such tops' own vibrations on oxides."}, "known_errors": ["This method's transition states missed our check against measurements: r²SCAN+rVV10 put 18 of 19, mostly of small molecules on silicon and metals, lower against the gas than experiments do, and was off by 0.38 eV on average (76% of their mean size, or 3.7 decades in a rate at 250 °C), and rev-vdW-DF2 by 0.30 eV (59%). A second check judged r²SCAN+rVV10's mean errors by pass marks that we fixed beforehand. Its measurements are mostly of small molecules, and its desorptions mostly of weakly bound ones, near 200 K. The 55 free-energy barriers to desorption from metals were 22% off, mostly too high, which passes, but is no better than guessing one value for all (rev-vdW-DF2 was 30% off, mostly too low, and misses). Without Au and Ag r²SCAN+rVV10's error is 32%, which would miss. The 31 on bare oxides and graphite were 18% off, which passes (rev-vdW-DF2 was 29% off, and misses). The 20 prefactors of desorption were 1.5 decades off, mostly too high, which only just passes, but is no better than guessing one value for all. The 16 free-energy barriers to a first reaction on metals were 26% off, mostly too low, which misses (rev-vdW-DF2 was 26% off, mostly too low, and misses). The 14 free-energy barriers to a layer's decomposition on metals were 51% off, mostly too high, which misses, and is no better than guessing one value for all (rev-vdW-DF2 was 50% off, and misses). The worst was four times too high, in a perfect layer that left its fragments no free site, and 3 more layers gave no value. The 10 chances that a precursor reacts at a collision were 4.2 decades off, too high in 8, which misses, and is no better than guessing one value for all (rev-vdW-DF2 was 4.0 decades off, too high in 8, and misses). About half of those references are our estimates from the dose that saturates a face, whereas the calculation is for its best site. The 12 chances that H₂ or CH₄ reacts at a collision with a metal were 1.6 decades off, too high in 12, which passes (rev-vdW-DF2 was 1.0 decades off, too high in 10, and passes). The 43 full layers' densities were 27% off, which misses. On metals the outcome was right for 42 of 43 molecules that react on heating, and 18 of 27 that leave whole, which misses. Another 5 of its slowest cases hadn't ended. No rate was checked for a precursor of Mo, Ru or Hf, on a native oxide, or for any precursor on a layer.", "The layer is one packing in a small periodic cell, on an ideal slab, and a missing molecule repeats in every cell. A real layer has a range of gaps, and boundaries and dirt, and can spread aside to make room. A co-reactant can also change it, as by hydrolysing a silane's remaining ligands. So these numbers don't say whether a real film grows. No barrier in a layer has been checked against a measurement.", "Forty cases on layers were searched again, from another seed and with twice the effort. In r²SCAN+rVV10, 76 bound states moved by 0.06 eV on average (5% of the binding), and three were lower by 0.2 to 0.9 eV. 126 reactions' tops moved by 0.15 eV (13% of their mean distance from the gas's level): 12 were lower by 0.2 to 1.3 eV, and 14 higher by 0.2 to 1.0. So the fastest rate at 250 °C moved over a hundredfold on 17 of 75 faces. Both searches share their potentials and their rules for sites, and can miss the same path.", "Outside the rates, energies are electronic ones, extrapolated to no smearing, with no zero-point, thermal or entropy terms and no spin–orbit coupling. They hold for this slab and coverage, and the slab's size wasn't varied for this case.", "These are calculated steps on ideal slabs, and no forecast of whether or where a film grows, even where the methods agree. A rule that we built on such steps called 22 of 50 published cases of selective deposition rightly (44%), where always saying “no selectivity” gets 25."], "on_the_full_layer": {"the_layer_alone": {"room_above_the_roomiest_site_Å": 2.0, "work_function_eV": 3.54, "dipole_e_Å": 1.23}, "binding": {"value": {"quantity": "adsorption energy of the whole precursor, which is negative where it binds", "eV": {"r²SCAN+rVV10": -0.44, "optB88-vdW": -0.56, "rev-vdW-DF2": -0.37, "r²SCAN+rVV10 on a finer k-mesh": -0.45}, "agreement": "The slab's 3 methods with dispersion agree on the sign, and span 0.19 eV, or 43% of r²SCAN+rVV10's value."}, "held_by": "no bond or hydrogen bond, going by distances", "shortest_distances_Å": {"its Hf to an inhibitor's H": 2.94}, "height_of_its_Hf_above_the_undisturbed_layer's_highest_heavy_atom_Å": 2.5, "bader_charge_of_the_bound_molecule_e": 0.01}, "reactions": [{"sort": "scission of its Hf–Cl bond", "equation": "HfCl₄ → HfCl₃* + Cl*, where the product has changes beyond this equation (1 more Cl parted from the Hf)"}], "not_searched": ["No attack on the inhibitor was searched, since none of the usual sorts suits it and this precursor."], "rates": {"celsius": [150, 250, 350], "gas_pressure_Pa": 10, "log10_collisions_with_a_site_per_second": [4.2, 4.1, 4.1], "the_whole_molecule": {"vibrations": "estimated", "entropy_of_adsorption_J_per_mol_K_at_250_C_and_1_bar": -164, "desorption": {"log10_rate_constant_per_second": {"r²SCAN+rVV10": [12.5, "at once", "at once"], "rev-vdW-DF2": ["at once", "at once", "at once"], "optB88-vdW": [11.1, 12.2, 12.8]}}, "log10_share_of_sites_taken_if_it_did_not_react": {"r²SCAN+rVV10": [-8.3, -9.2, -9.7], "rev-vdW-DF2": [-9.3, -9.9, -10.3], "optB88-vdW": [-7.0, -8.1, -8.8], "spread": [2.3, 1.8, 1.5]}}, "reactions": [{"equation": "HfCl₄ → HfCl₃* + Cl*, where the product has changes beyond this equation (1 more Cl parted from the Hf)"}]}}, "on_the_layer_with_one_molecule_missing": {"the_layer_alone": {"room_above_the_roomiest_site_Å": 2.0, "work_function_eV": 3.64, "dipole_e_Å": 1.15}, "binding": {"value": {"quantity": "adsorption energy of the whole precursor, which is negative where it binds", "eV": {"r²SCAN+rVV10": -0.4, "optB88-vdW": -0.5, "rev-vdW-DF2": -0.32, "r²SCAN+rVV10 on a finer k-mesh": -0.4}, "agreement": "The slab's 3 methods with dispersion agree on the sign, and span 0.18 eV, or 45% of r²SCAN+rVV10's value."}, "held_by": "no bond or hydrogen bond, going by distances", "shortest_distances_Å": {"its Hf to an inhibitor's H": 3.44}, "height_of_its_Hf_above_the_undisturbed_layer's_highest_heavy_atom_Å": 2.1, "bader_charge_of_the_bound_molecule_e": 0.01}, "reactions": [{"sort": "scission of its Hf–Cl bond", "equation": "HfCl₄ → HfCl₃* + Cl*, where the product has changes beyond this equation (1 more Cl parted from the Hf)"}], "not_searched": ["No attack on the inhibitor was searched, since none of the usual sorts suits it and this precursor."], "rates": {"celsius": [150, 250, 350], "gas_pressure_Pa": 10, "log10_collisions_with_a_site_per_second": [4.2, 4.1, 4.1], "the_whole_molecule": {"vibrations": "estimated", "entropy_of_adsorption_J_per_mol_K_at_250_C_and_1_bar": -164, "desorption": {"log10_rate_constant_per_second": {"r²SCAN+rVV10": ["at once", "at once", "at once"], "rev-vdW-DF2": ["at once", "at once", "at once"], "optB88-vdW": [11.9, 12.8, "at once"]}}, "log10_share_of_sites_taken_if_it_did_not_react": {"r²SCAN+rVV10": [-8.8, -9.6, -10.0], "rev-vdW-DF2": [-9.8, -10.4, -10.7], "optB88-vdW": [-7.7, -8.7, -9.3], "spread": [2.1, 1.7, 1.4]}}, "reactions": [{"equation": "HfCl₄ → HfCl₃* + Cl*, where the product has changes beyond this equation (1 more Cl parted from the Hf)"}]}}, "run_times": ["annealing of the layer with the learned potential PET-MAD and D3(BJ), 2 runs (189 to 204 atoms): 405 to 495 s each on 16 vCPUs (Intel Xeon).", "search for the precursor's poses on the layer with the learned potential PET-MAD and D3(BJ), 2 runs (194 to 209 atoms): 1,031 to 1,125 s each on 16 vCPUs (AMD EPYC).", "search for the precursor's reaction in the layer with the learned potential PET-MAD and D3(BJ), 2 runs (194 to 209 atoms): 5,068 to 6,599 s each on 16 vCPUs (AMD EPYC).", "r²SCAN+rVV10 relaxation of a molecule in the DFT code, with the learned potential PET-MAD choosing the steps (5 atoms): 25 s on 8 vCPUs (AMD EPYC).", "r²SCAN+rVV10 single point of a molecule in the DFT code, with a search for lower electronic states, 2 runs (5 atoms): 30 to 46 s each on 8 vCPUs (AMD EPYC, Intel Xeon).", "r²SCAN+rVV10 relaxation, with the learned potential PET-MAD choosing the steps, 10 runs (189 to 209 atoms): 91 to 2,043 s each on 16 vCPUs (AMD EPYC, Intel Xeon).", "anneals by molecular dynamics, and relaxations with a learned potential, and not DFT, 4 runs (194 to 209 atoms): 149 to 247 s each on one shared H100.", "r²SCAN+rVV10 single point, with a search for lower electronic states, 10 runs (189 to 209 atoms): 941 to 2,712 s each on 16 vCPUs (AMD EPYC, Intel Xeon).", "r²SCAN+rVV10 search for a saddle in the DFT code, with the learned potential PET-MAD choosing the steps, 4 runs (194 to 209 atoms): 925 to 3,064 s each on 16 vCPUs (AMD EPYC, Intel Xeon).", "r²SCAN+rVV10 held relaxation, with the learned potential PET-MAD choosing the steps, 2 runs (194 to 209 atoms): 841 to 1,312 s each on 16 vCPUs (Intel Xeon).", "rev-vdW-DF2 single point, with a search for lower electronic states, 10 runs (189 to 209 atoms): 598 to 2,237 s each on 16 vCPUs (AMD EPYC, Intel Xeon).", "optB88-vdW single point, with a search for lower electronic states, 10 runs (189 to 209 atoms): 625 to 2,222 s each on 16 vCPUs (AMD EPYC, Intel Xeon).", "r²SCAN+rVV10 single point, with a search for lower electronic states, 10 runs (189 to 209 atoms): 954 to 2,870 s each on 60 vCPUs (Intel Xeon).", "rev-vdW-DF2 single point of a molecule in the DFT code, with a search for lower electronic states (5 atoms): 24 s on 8 vCPUs (AMD EPYC).", "optB88-vdW single point of a molecule in the DFT code, with a search for lower electronic states (5 atoms): 24 s on 8 vCPUs (AMD EPYC)."]}